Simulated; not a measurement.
{"conductor": "PtAl (B20)", "space_group": "P2_13 (198)", "shape": "a free-standing (110) film with both faces ending in Al that, as cut, lies 0.65 Å above the next layer, of Al and Pt", "atoms_in_the_bare_cut's_repeat": "Al4Pt4", "nominal_thickness_nm_at_r²SCAN's_lattice": 0.34, "series": ["The (110) films of PtAl (B20) with both faces ending in Al that, as cut, lies 0.65 Å above the next layer, of Al and Pt"], "about": "The ballistic conductance counts the channels that are open along the current, with the atoms at rest. It's the most that this perfect periodic structure could pass, with ideal contacts, and isn't a resistivity: a real line conducts far less once it's longer than a mean free path, and roughness can scatter its surface's states most.", "method": "Plane-wave PAW DFT in VASP, in r²SCAN, PBEsol, RPBE and PBEsol+SOC, at 450 eV, with the datasets Al and Pt, about 15 Å of vacuum and no dipole correction. The structure is r²SCAN's, and in PBEsol and RPBE it's scaled evenly to that method's own bulk volume, without being relaxed again. PBEsol+SOC adds spin–orbit coupling to PBEsol's converged potential, without further self-consistency. The self-consistent run, which gives the work function, has a Gaussian smearing of 0.06 eV, and k-points that span 60 Å or more. In its fixed potential we took the bands and their slopes at 868 k-points in r²SCAN, on a mesh that is 3 times as fine near the Fermi level. Our own script then continued each level linearly across its cell of that mesh, found the chemical potential at 300 K, and averaged the number of open channels over the electrons' energies. The bulk's values are calculated likewise, along the same direction. The nominal thickness is that of a layer that holds the conductor's atoms at the bulk's mean volume for an atom. The excess energy is at 0 K, over as much of the bulk crystal as its atoms make. 1 fΩ m² is 10⁻¹⁵ Ω m², and one quantum is 77.5 µS.", "structure_found_by": "It's a flat cut through the crystal. It keeps r²SCAN's bulk lattice along its plane, in the shortest repeat. PBEsol relaxed all its atoms, both as cut and from a shaken start with no symmetry. The shaken one ended no lower, to within 5 meV, so r²SCAN then relaxed the other. Longer repeats and other packings weren't searched, so it needn't be the lowest form, and a real film might reconstruct or break up. r²SCAN's relaxation has 0.1 eV of smearing, and k-points that span 40 Å or more. With those it also tried a start with parallel moments and one with mixed signs. No moment of 0.1 μB stayed that lowers the cell by 3 meV, so the final runs start with no spin.", "tests": "Our sums gave free electrons' exact conductance within 1% in one, two and three dimensions, but they can miscount at a node or a small gap, usually upwards, unless the mesh there is very fine. Several metals' bulk conductances are within about 1% of those that a second code, our DFT code, gave by another method, and CoSi's and CuAl2's within 3%. A finer mesh moved most tested bulks' by at most about 1%. In seven films, of Cu, Ru, Mo, NiAl, MoP, CoSi and NbAs, a cutoff of 600 eV, 5 Å more vacuum, denser k-points or a finer mesh for the bands moved r²SCAN's conductance by at most 1.1%, its excess energy by 0.4% and its work function by 0.03 eV (0.7%). ", "lab_check": "The conductance hasn't been checked against measurements. The work functions missed our check, on 24 clean faces of ten elements, in films of 1.5 nm or more, against Derry, Kern and Worth's recommended values (as arXiv:1902.07811 quotes them). On average r²SCAN's were 0.28 eV (5.9%) off, PBEsol's 0.20 eV (4.2%) and RPBE's 0.41 eV (8.7%), mostly too low, where our mark was 5%. Their changes between faces were 38 to 43% off, against a mark of 35%, though about 89% had the right sign.", "results": {"r²SCAN": {"ballistic_conductance_along": {"[001]": {"in_quanta_of_2e2_over_h_per_nm_of_width": 4.98, "per_area_of_the_cross_section_per_fOhm_m2": 1.12, "the_bulk's_per_fOhm_m2": 0.202, "over_the_bulk's": 5.54, "quanta_with_the_chemical_potential_shifted_by_eV": {"-0.2": 4.31, "-0.1": 4.59, "+0.1": 4.8, "+0.2": 4.09}, "conductivity_over_the_bulk's_if_all_states_had_one_lifetime": 6.88}, "[1-10]": {"in_quanta_of_2e2_over_h_per_nm_of_width": 2.5, "per_area_of_the_cross_section_per_fOhm_m2": 0.561, "the_bulk's_per_fOhm_m2": 0.196, "over_the_bulk's": 2.87, "quanta_with_the_chemical_potential_shifted_by_eV": {"-0.2": 1.96, "-0.1": 2.1, "+0.1": 2.89, "+0.2": 2.62}, "conductivity_over_the_bulk's_if_all_states_had_one_lifetime": 2.19}}, "density_of_states_at_the_chemical_potential_per_eV_and_atom_of_the_conductor": 0.515, "the_bulk's_density_of_states": 0.136, "work_function_eV": 4.52, "excess_energy_eV_per_atom": 0.929, "excess_energy_per_nominal_surface_J_m2": 1.77}, "PBEsol": {"lengths_scaled_by": 0.9981, "ballistic_conductance_along": {"[001]": {"in_quanta_of_2e2_over_h_per_nm_of_width": 5.02, "per_area_of_the_cross_section_per_fOhm_m2": 1.13, "the_bulk's_per_fOhm_m2": 0.209, "over_the_bulk's": 5.41, "quanta_with_the_chemical_potential_shifted_by_eV": {"-0.2": 4.22, "-0.1": 4.61, "+0.1": 4.87, "+0.2": 4.15}, "conductivity_over_the_bulk's_if_all_states_had_one_lifetime": 6.77}, "[1-10]": {"in_quanta_of_2e2_over_h_per_nm_of_width": 2.52, "per_area_of_the_cross_section_per_fOhm_m2": 0.567, "the_bulk's_per_fOhm_m2": 0.203, "over_the_bulk's": 2.8, "quanta_with_the_chemical_potential_shifted_by_eV": {"-0.2": 2.01, "-0.1": 2.13, "+0.1": 2.88, "+0.2": 2.77}, "conductivity_over_the_bulk's_if_all_states_had_one_lifetime": 2.16}}, "density_of_states_at_the_chemical_potential_per_eV_and_atom_of_the_conductor": 0.536, "the_bulk's_density_of_states": 0.149, "work_function_eV": 4.51, "excess_energy_eV_per_atom": 0.981, "excess_energy_per_nominal_surface_J_m2": 1.88}, "RPBE": {"lengths_scaled_by": 1.0133, "ballistic_conductance_along": {"[001]": {"in_quanta_of_2e2_over_h_per_nm_of_width": 4.84, "per_area_of_the_cross_section_per_fOhm_m2": 1.07, "the_bulk's_per_fOhm_m2": 0.232, "over_the_bulk's": 4.62, "quanta_with_the_chemical_potential_shifted_by_eV": {"-0.2": 4.24, "-0.1": 4.48, "+0.1": 4.92, "+0.2": 4.19}, "conductivity_over_the_bulk's_if_all_states_had_one_lifetime": 5.95}, "[1-10]": {"in_quanta_of_2e2_over_h_per_nm_of_width": 2.45, "per_area_of_the_cross_section_per_fOhm_m2": 0.544, "the_bulk's_per_fOhm_m2": 0.226, "over_the_bulk's": 2.4, "quanta_with_the_chemical_potential_shifted_by_eV": {"-0.2": 2.09, "-0.1": 2.09, "+0.1": 2.95, "+0.2": 2.73}, "conductivity_over_the_bulk's_if_all_states_had_one_lifetime": 1.98}}, "density_of_states_at_the_chemical_potential_per_eV_and_atom_of_the_conductor": 0.521, "the_bulk's_density_of_states": 0.185, "work_function_eV": 4.36, "excess_energy_eV_per_atom": 0.773, "excess_energy_per_nominal_surface_J_m2": 1.43}, "PBEsol+SOC": {"lengths_scaled_by": 0.9981, "ballistic_conductance_along": {"[001]": {"in_quanta_of_2e2_over_h_per_nm_of_width": 4.54, "per_area_of_the_cross_section_per_fOhm_m2": 1.02, "the_bulk's_per_fOhm_m2": 0.198, "over_the_bulk's": 5.16, "quanta_with_the_chemical_potential_shifted_by_eV": {"-0.2": 3.89, "-0.1": 4.21, "+0.1": 4.44, "+0.2": 3.84}, "conductivity_over_the_bulk's_if_all_states_had_one_lifetime": 6.62}, "[1-10]": {"in_quanta_of_2e2_over_h_per_nm_of_width": 2.4, "per_area_of_the_cross_section_per_fOhm_m2": 0.54, "the_bulk's_per_fOhm_m2": 0.199, "over_the_bulk's": 2.71, "quanta_with_the_chemical_potential_shifted_by_eV": {"-0.2": 1.94, "-0.1": 1.98, "+0.1": 2.55, "+0.2": 2.38}, "conductivity_over_the_bulk's_if_all_states_had_one_lifetime": 2.09}}, "density_of_states_at_the_chemical_potential_per_eV_and_atom_of_the_conductor": 0.587, "the_bulk's_density_of_states": 0.167}}, "agreement_on_the_conductance_per_area": {"[001]": {"range_across_methods_as_percent_of_their_mean": 10, "it_is": "above the bulk's in every method"}, "[1-10]": {"range_across_methods_as_percent_of_their_mean": 5, "it_is": "above the bulk's in every method"}}, "inside_the_film": {"about": "In r²SCAN. The shares of the conductance along [001] weigh each state by its projections on the atoms' spheres, which favour d orbitals.", "layers": 6, "spacings_of_the_top_layers_in_the_bulk_and_here_A": [[0.649, 0.799], [0.656, 0.734], [0.413, -0.155]], "percent_of_the_conductance_by_layer_from_the_top": [["Al", 5.5], ["AlPt", 26.0], ["Pt", 18.6], ["Pt", 18.6], ["AlPt", 26.0], ["Al", 5.5]]}, "structure_in_r²SCAN": {"repeat_A": [[4.8774, 0.0, 0.0], [0.0, 6.8977, 0.0]], "currents'_directions": {"[001]": [1.0, 0.0, 0.0], "[1-10]": [0.0, 1.0, 0.0]}, "atoms_A": [["Al", 6.593, 1.531, 7.545], ["Pt", 4.177, 1.012, 8.11], ["Al", 5.577, 5.727, 8.577], ["Pt", 8.04, 5.262, 9.077], ["Pt", 5.601, 3.36, 8.923], ["Pt", 6.616, 0.713, 9.89], ["Al", 8.015, 2.895, 9.423], ["Al", 4.154, 0.193, 10.455]]}, "run_times": ["r²SCAN relaxation of a bulk crystal, in VASP, 2 runs (8 atoms): 48 to 188 s each on 16 vCPUs (AMD EPYC).", "r²SCAN bands of a bulk crystal, in VASP (8 atoms): 1,477 s on 32 vCPUs (AMD EPYC).", "PBEsol relaxation of a bulk crystal, in VASP, 2 runs (8 atoms): 23 to 57 s each on 16 vCPUs (AMD EPYC, Intel Xeon).", "PBEsol bands of a bulk crystal, in VASP (8 atoms): 867 s on 32 vCPUs (Intel Xeon).", "RPBE relaxation of a bulk crystal, in VASP, 2 runs (8 atoms): 16 to 48 s each on 16 vCPUs (Intel Xeon).", "RPBE bands of a bulk crystal, in VASP (8 atoms): 452 s on 32 vCPUs (AMD EPYC).", "PBEsol bands with spin–orbit coupling of a bulk crystal, in VASP (8 atoms): 1,218 s on 32 vCPUs (Intel Xeon).", "PBEsol relaxation of a film, in VASP, 2 runs (8 atoms): 276 to 653 s each on 16 vCPUs (AMD EPYC, Intel Xeon).", "r²SCAN relaxation of a film, in VASP (8 atoms): 203 s on 16 vCPUs (Intel Xeon).", "r²SCAN single point of a film, in VASP, 2 runs (8 atoms): 321 to 465 s each on 16 vCPUs (AMD EPYC).", "r²SCAN bands of a film, in VASP (8 atoms): 7,083 s on 16 vCPUs (AMD EPYC).", "r²SCAN single point of a bulk crystal, in VASP (8 atoms): 705 s on 16 vCPUs (AMD EPYC).", "PBEsol bands of a film, in VASP (8 atoms): 1,957 s on 16 vCPUs (Intel Xeon).", "PBEsol single point of a bulk crystal, in VASP (8 atoms): 178 s on 16 vCPUs (AMD EPYC).", "RPBE bands of a film, in VASP (8 atoms): 3,005 s on 16 vCPUs (AMD EPYC).", "RPBE single point of a bulk crystal, in VASP (8 atoms): 306 s on 16 vCPUs (AMD EPYC).", "PBEsol bands with spin–orbit coupling of a film, in VASP (8 atoms): 10,686 s on 16 vCPUs (AMD EPYC)."]}